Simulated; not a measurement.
{"case": "C in place of Ge at the interface of TiGe₂(010) on Ge(001)", "method": "The results below are calculated by density functional theory, and not measured. Each follows the name of its functional. The learned potential PET-MAD relaxed 288 starting structures. From its lowest and undistorted sites, r²SCAN in our DFT code (PAW, 500 eV, Gaussian smearing of 0.1 eV) relaxed 16 to 0.02 eV/Å on a shifted 3×3 k-mesh, and gave the listed sites' values on 5×5. The slab has a dipole correction. Its two ends are held, at the distance that PET-MAD's relaxation or else the clean cell gave, unless r²SCAN's stress across it was over 0.3 GPa and so reset that. HSE06, also in our DFT code, ran on the whole cell at r²SCAN's structures. Its value is its difference from r²SCAN on 2×2, added to r²SCAN's. Taking that on 2×2 with another shift instead moves the energies and shifts that are given by up to 0.05 eV. For 4 of HSE06's sites our DFT code warned that a state with a gap or unpaired electrons might lie lower, which wasn't pursued. Band edges are the bulk crystal's in the same functional, placed in the cell by the potential at its atoms. A site has spin only where a moment is given. Nothing has spin–orbit coupling.", "check_against_measurements": "This method failed its check against measurements: r²SCAN missed 14 segregation and partition energies at silicides and germanides by 0.46 eV (root mean square), against 0.28 eV for guessing zero, though nearly all of those rest on one study each and about half weren't at equilibrium. Its shifts at the lowest site missed 22 measured changes in the effective barrier, mostly at unknown densities of dopant, by 0.26 eV, against 0.29 eV for guessing no change, and had the right sign for only 11 of the 15 that were 0.1 eV or more. No measurement tested the segregation energy from the semiconductor's interior, which site is lowest, the barriers themselves, or any value in HSE06 or at the lower density.", "numerical_checks": "In 24 cases at contacts, r²SCAN single points in VASP came within 0.08 eV of our DFT code's for one segregation energy each and any shift, and a finer k-mesh moved those by up to 0.04 eV. A longer search found no lower site for that energy but for a form of Se in Si that only a dense sheet can take. A slab thinner by a fifth moved four dopants' energies at one contact by up to 0.07 eV from the semiconductor's interior and 0.13 eV from the metal's.", "limits": "This is one ordered interface at 0 K, with one dopant atom in each cell. It has no steps, dislocations, vacancies, clusters or second phases, which can dominate a real sample, and nothing tests whether so much of the dopant would dissolve.", "interface": "Calculated figures here are r²SCAN's, unless another method is named. TiGe₂ (C54, space group Fddd, with a = 8.62, b = 5.04 and c = 8.75 Å before straining) is laid with its (010) face on Ge(001), and its [1 0 0] direction along the semiconductor's [3 1 0]. The semiconductor has r²SCAN's own lattice, and the contact is strained to fit it, by +4.1% along that direction and +2.6% across it. That leaves it under a mean tension of 5.4 GPa, which a relaxed film lacks. That stress lowers a dopant's energy inside the contact by about 0.17 eV for each 5 Å³ that it adds, and does the opposite for one that shrinks the crystal. This orientation was picked because it fits a small cell, and needn't be the one in which a real film grows. The Ge ends in a plane of 5 Ge, with 1 bond between those atoms. The next plane has 2 Ge and 1 Ti, and the one over it 3 Ge and 2 Ti. At the interface, 3 Ge and 1 Ti lie off the contact's own sites, and are counted with it. The bonds from the semiconductor to the contact, up to 1.2 times the sum of the covalent radii, are 10 Ge–Ti of 2.63 to 3.35 Å and 5 Ge–Ge of 2.53 to 2.79 Å. The slab has 30 Å of the semiconductor under 16 Å of the contact. The contact's far face is held on the strained crystal's sites, and is covered by 2 hydrogen atoms, since it turned magnetic when bare. The clean slab is calculated without spin, though r²SCAN would give that face moments of up to 0.3 μB an atom. Hydrogen closes every bond of the semiconductor's far face. The learned potential PET-MAD searched over where each crystal ends and how the two lie, with single atoms of Ti and Ge added or removed, and r²SCAN relaxed 10 of its lowest structures. The lowest of those was taken. Short anneals with that potential then found no lower arrangement of the same atoms. The search may have missed a lower structure, and kept only abrupt ones, so any mixing or further reaction of the two crystals is left out. The structure wasn't compared with a measured one.", "definitions": "The segregation energy is that of the cell with C on the lowest site found at the interface, less that with it on the lowest found in one side's interior, both in place of Ge. It is negative where the dopant prefers the interface, which reaches from about 3.7 Å under the boundary to 3.3 Å over it. The boundary is the height at which Ge, below, meets TiGe₂. The energies in sites count from that lowest site at the interface. Every cell is neutral and has one dopant, so in an interior too the dopants form a sheet. Its carriers can pass to the other side, 1 to 2 nm away, so that reference isn't a bulk crystal's at a set Fermi level. The shift is the doped cell's barrier for electrons less the clean cell's, from the electrostatic potential at the deep atoms of each side, so that it includes any band bending in the first 1 to 2 nm. The barrier for holes changes by as much the other way. A barrier lies between the Fermi level and a band edge of bulk Ge, and is negative where the Fermi level is in that band. C was also tried in place of Ti or as an interstitial, with DFT only where the potential put that near the lowest. Sites that replace different atoms are compared at the chemical potentials that the crystals Ge and TiGe₂ set.", "warnings": ["In r²SCAN the fit leaves TiGe₂ under a mean tension of 5.4 GPa, which can move a misfitting dopant's energy there by tenths of an eV from a relaxed film's.", "There is no value at a lower density, so how far the results are from a lone dopant's is untested.", "Some of these results are doubtful; see the notes after them."], "dopant_density_in_1e14_per_cm2": 1.24, "segregation_energy_eV": {"from the interior of Ge": {"r2SCAN": -1.73, "HSE06": -1.92}, "from the interior of TiGe₂": {"r2SCAN": -2.6, "HSE06": -2.98}}, "electron_barrier_shift_eV": {"r2SCAN": -0.03, "HSE06": -0.06}, "lowest_site_at_the_interface": {"relaxed_in": "r2SCAN", "place": "the first atomic layer of TiGe₂", "sort": "in place of Ge", "height_over_the_boundary_A": 0.8, "neighbours": "2 Ge at 2.02 to 2.13 Å and 3 Ti at 2.07 to 2.22 Å", "replaces_atom": 151, "moved_off_that_site_A": 0.6, "largest_move_of_another_atom_A": 0.9}, "partition_energy_eV": {"inside TiGe₂ less inside Ge": {"r2SCAN": 0.87, "HSE06": 1.06}}, "barriers_eV": {"r2SCAN": {"clean": {"for electrons": 0.32, "for holes": 0.03}, "doped": {"for electrons": 0.29, "for holes": 0.06}}, "HSE06": {"clean": {"for electrons": 0.59, "for holes": 0.16}, "doped": {"for electrons": 0.53, "for holes": 0.22}}}, "over_all_sorts_of_site_in_r2SCAN": {"lowest_sort": {"at the interface": "in place of Ge", "inside Ge": "in place of Ge", "inside TiGe₂": "as an interstitial"}, "segregation_energy_eV": {"from the interior of Ge": -1.73, "from the interior of TiGe₂": -1.53}, "electron_barrier_shift_eV": -0.03}, "sites": [{"relaxed_in": "r2SCAN", "place": "the interior of Ge", "sort": "in place of Ge", "height_over_the_boundary_A": -16.1, "neighbours": "4 Ge at 2.10 Å", "replaces_atom": 49, "counts_as_the_interface": false, "energy_eV": {"r2SCAN": 1.73, "HSE06": 1.92}}, {"relaxed_in": "r2SCAN", "place": "the seventh atomic layer of Ge", "sort": "in place of Ge", "height_over_the_boundary_A": -9.0, "neighbours": "4 Ge at 2.09 to 2.10 Å", "replaces_atom": 54, "counts_as_the_interface": false, "energy_eV": {"r2SCAN": 1.68}}, {"relaxed_in": "r2SCAN", "place": "the third atomic layer of Ge", "sort": "in place of Ge", "height_over_the_boundary_A": -3.5, "neighbours": "4 Ge at 2.05 to 2.08 Å", "replaces_atom": 98, "counts_as_the_interface": true, "energy_eV": {"r2SCAN": 1.07, "HSE06": 1.23}, "electron_barrier_shift_eV": {"r2SCAN": 0.01, "HSE06": 0.01}}, {"relaxed_in": "r2SCAN", "place": "the first atomic layer of Ge", "sort": "in place of Ge", "height_over_the_boundary_A": -0.6, "neighbours": "3 Ge at 2.03 to 2.12 Å and 2 Ti at 2.22 to 2.55 Å", "replaces_atom": 115, "largest_move_of_another_atom_A": 0.8, "counts_as_the_interface": true, "energy_eV": {"r2SCAN": 1.4}, "electron_barrier_shift_eV": {"r2SCAN": -0.1}}, {"relaxed_in": "r2SCAN", "place": "the first atomic layer of TiGe₂", "sort": "in place of Ge", "height_over_the_boundary_A": 0.8, "neighbours": "2 Ge at 2.02 to 2.13 Å and 3 Ti at 2.07 to 2.22 Å", "replaces_atom": 151, "moved_off_that_site_A": 0.6, "largest_move_of_another_atom_A": 0.9, "counts_as_the_interface": true, "energy_eV": {"r2SCAN": 0.0, "HSE06": 0.0}, "electron_barrier_shift_eV": {"r2SCAN": -0.03, "HSE06": -0.06}}, {"relaxed_in": "r2SCAN", "place": "the second atomic layer of TiGe₂", "sort": "in place of Ge", "height_over_the_boundary_A": 2.3, "neighbours": "3 Ti at 1.97 to 2.10 Å and 1 Ge at 2.07 Å", "replaces_atom": 124, "moved_off_that_site_A": 1.1, "counts_as_the_interface": true, "energy_eV": {"r2SCAN": 0.81}, "electron_barrier_shift_eV": {"r2SCAN": 0.0}}, {"relaxed_in": "r2SCAN", "place": "the second atomic layer of TiGe₂", "sort": "in place of Ge", "height_over_the_boundary_A": 2.3, "neighbours": "4 Ti at 1.96 to 2.34 Å and 1 Ge at 1.98 Å", "replaces_atom": 124, "moved_off_that_site_A": 1.0, "largest_move_of_another_atom_A": 0.9, "counts_as_the_interface": true, "energy_eV": {"r2SCAN": 0.64}, "electron_barrier_shift_eV": {"r2SCAN": -0.06}}, {"relaxed_in": "r2SCAN", "place": "the interior of TiGe₂", "sort": "in place of Ge", "height_over_the_boundary_A": 8.1, "neighbours": "3 Ti at 2.00 to 2.68 Å and 1 Ge at 2.18 Å", "replaces_atom": 179, "moved_off_that_site_A": 0.9, "counts_as_the_interface": false, "energy_eV": {"r2SCAN": 2.6, "HSE06": 2.98}}, {"relaxed_in": "r2SCAN", "place": "the interior of TiGe₂", "sort": "in place of Ge", "height_over_the_boundary_A": 8.8, "neighbours": "3 Ti at 2.13 to 2.41 Å", "replaces_atom": 159, "moved_off_that_site_A": 0.4, "counts_as_the_interface": false, "energy_eV": {"r2SCAN": 2.6}}, {"relaxed_in": "r2SCAN", "place": "the interior of TiGe₂", "sort": "as an interstitial", "height_over_the_boundary_A": 10.7, "neighbours": "2 Ti at 1.97 to 1.98 Å and 1 Ge at 2.15 Å", "counts_as_the_interface": false, "energy_eV": {"r2SCAN": 1.58}}, {"relaxed_in": "r2SCAN", "place": "the interior of TiGe₂", "sort": "as an interstitial", "height_over_the_boundary_A": 10.8, "neighbours": "2 Ti at 1.97 to 1.98 Å and 2 Ge at 2.09 to 2.16 Å", "counts_as_the_interface": false, "energy_eV": {"r2SCAN": 1.53}}], "change_in_an_electrons_potential_energy": {"about": "In r²SCAN, with the dopant on that lowest site: the median over the other atoms in slices of 4 Å, against the deep atoms of Ge.", "height_over_the_boundary_A": [-30, -26, -22, -18, -14, -10, -6, -2, 2, 6, 10, 14, 16], "eV": [0.0, 0.0, 0.0, 0.0, 0.0, 0.0, -0.01, -0.02, -0.02, 0.02, 0.03, 0.03, 0.03]}, "structures": {"about": "Cartesian positions in Å, both relaxed in r²SCAN. The doped one has the lowest site at the interface, and began from PET-MAD's relaxed structure. Atoms count from 1.", "cell": [[4.013, 8.0261, 0.0], [-8.0261, 4.013, 0.0], [0.0, 0.0, 62.6344]], "boundary_z": 38.1, "held_atoms": [1, 2, 8, 9, 15, 16, 22, 23, 29, 30, 36, 37, 38, 39, 40, 41, 42, 43, 44, 45, 169, 172, 173, 174, 175, 176, 193, 196, 197, 198, 199, 200, 201, 202], "clean": ["Ge -4.317 3.997 7.883", "Ge -3.966 6.003 9.213", "Ge -1.964 1.995 10.626", "Ge -2.014 4.001 12.040", "Ge 4.006 8.014 13.456", "Ge -0.001 1.995 14.873", "Ge -2.007 10.021 16.292", "Ge -4.317 8.010 7.883", "Ge -3.966 10.017 9.213", "Ge -1.964 6.008 10.626", "Ge -2.014 8.014 12.040", "Ge -0.007 4.001 13.456", "Ge -0.001 6.008 14.874", "Ge -6.020 6.008 16.291", "Ge 3.709 8.010 7.883", "Ge 0.047 1.990 9.213", "Ge -1.964 10.021 10.626", "Ge -6.027 4.001 12.040", "Ge -0.007 8.014 13.456", "Ge -0.001 10.021 14.874", "Ge 2.006 6.008 16.291", "Ge -0.304 3.997 7.883", "Ge 0.047 6.003 9.213", "Ge -5.977 6.008 10.626", "Ge 1.999 4.001 12.040", "Ge -4.020 4.001 13.456", "Ge -4.014 6.008 14.874", "Ge -2.007 1.995 16.292", "Ge -0.304 8.010 7.883", "Ge -3.966 1.990 9.213", "Ge 2.049 6.008 10.626", "Ge 1.999 8.014 12.040", "Ge -4.020 8.014 13.456", "Ge -4.014 10.021 14.874", "Ge -2.007 6.008 16.291", "H -5.823 3.997 7.619", "H -3.665 3.997 6.500", "H -3.666 8.010 6.500", "H -5.823 8.010 7.619", "H 2.203 8.009 7.619", "H -7.678 3.997 6.500", "H 0.348 3.996 6.500", "H -1.811 3.996 7.618", "H -1.810 8.010 7.618", "H 0.349 8.010 6.500", "Ge -6.020 4.001 17.710", "Ge 0.000 8.014 19.128", "Ge 0.000 10.021 20.545", "Ge 2.007 6.007 21.965", "Ge 2.007 8.015 23.382", "Ge -4.010 8.015 24.800", "Ge -4.016 10.021 26.219", "Ge -2.008 6.006 27.638", "Ge -2.018 8.019 29.048", "Ge 0.001 4.002 30.498", "Ge -6.020 8.014 17.710", "Ge -4.013 4.002 19.128", "Ge -4.013 6.008 20.547", "Ge -2.007 1.995 21.964", "Ge -2.006 4.001 23.383", "Ge -4.014 12.027 24.801", "Ge 0.003 1.993 26.221", "Ge -2.008 10.024 27.632", "Ge -6.008 4.004 29.050", "Ge -0.017 8.014 30.459", "Ge 2.006 8.014 17.710", "Ge -4.014 8.014 19.128", "Ge -4.013 10.020 20.546", "Ge -2.005 6.008 21.965", "Ge -2.003 8.015 23.383", "Ge 0.000 4.000 24.803", "Ge 0.001 6.005 26.223", "Ge -6.013 6.011 27.638", "Ge -6.019 8.008 29.071", "Ge -4.001 3.992 30.476", "Ge -2.007 4.001 17.709", "Ge -4.013 12.027 19.128", "Ge 0.000 1.995 20.546", "Ge -2.005 10.020 21.964", "Ge -6.020 4.000 23.383", "Ge 0.003 8.013 24.804", "Ge 0.003 10.022 26.220", "Ge 2.006 6.001 27.644", "Ge 2.003 8.010 29.054", "Ge -4.011 8.012 30.490", "Ge -2.007 8.014 17.710", "Ge 0.000 4.001 19.128", "Ge 0.001 6.008 20.546", "Ge -6.020 6.007 21.965", "Ge -6.019 8.014 23.384", "Ge -4.013 4.001 24.800", "Ge -4.011 6.009 26.216", "Ge -2.003 1.994 27.640", "Ge -1.997 4.001 29.061", "Ge -4.005 12.033 30.455", "Ge -0.012 6.030 31.899", "Ge -6.019 6.008 33.293", "Ge 2.021 4.071 34.597", "Ge -4.032 3.972 36.150", "Ge -4.679 6.112 37.391", "Ge -0.001 10.005 31.891", "Ge 2.011 6.103 33.287", "Ge 2.022 8.025 34.861", "Ge -4.071 8.090 36.052", "Ge -3.947 9.937 37.687", "Ge -3.998 5.991 31.902", "Ge -2.025 1.942 33.332", "Ge -1.991 3.926 34.753", "Ge -7.962 3.998 36.287", "Ge 0.751 2.034 37.564", "Ge -4.007 10.044 31.882", "Ge -2.000 5.974 33.351", "Ge -2.002 8.006 34.742", "Ge 0.090 3.965 36.077", "Ge -0.496 5.888 37.532", "Ge -0.013 1.975 31.902", "Ge -2.004 10.008 33.308", "Ge -6.051 3.995 34.725", "Ge -0.050 8.008 36.244", "Ge -0.344 10.064 37.753", "Ti -0.014 3.881 39.415", "Ti -3.162 2.598 40.757", "Ge -3.361 7.160 39.473", "Ge -5.125 4.193 39.696", "Ge -3.938 11.233 40.814", "Ge -6.399 6.238 40.622", "Ti 1.880 7.693 42.160", "Ti -1.082 6.689 43.173", "Ge -5.523 3.022 42.038", "Ge -2.810 8.366 42.038", "Ge -5.832 7.307 43.230", "Ge -4.474 9.988 43.286", "Ti -0.130 3.659 44.441", "Ge -3.470 6.980 44.469", "Ge -4.815 4.372 44.485", "Ti -2.197 9.710 39.639", "Ti -5.111 8.637 40.775", "Ge 2.001 8.142 39.625", "Ge 1.743 5.841 38.697", "Ge -1.727 5.338 40.879", "Ge -0.437 8.145 40.802", "Ti -4.151 5.683 41.913", "Ti -7.201 4.676 43.215", "Ge 0.620 5.046 41.954", "Ge -0.767 2.286 41.853", "Ge 0.185 9.393 43.241", "Ge -2.478 3.963 43.213", "Ti -2.136 9.692 44.517", "Ge -1.471 0.998 44.505", "Ge 1.209 6.349 44.527", "Ge -1.886 2.265 38.481", "Ti -2.751 4.735 38.621", "Ti -3.149 2.679 45.737", "Ge -3.812 11.367 45.736", "Ge -6.510 6.018 45.738", "Ti 1.873 7.686 46.969", "Ti -1.136 6.676 48.206", "Ge -5.481 3.017 46.973", "Ge -2.818 8.325 46.977", "Ge -5.819 7.342 48.217", "Ge -4.470 10.018 48.205", "Ti -0.133 3.666 49.464", "Ti -3.140 2.665 50.707", "Ge -3.474 6.982 49.465", "Ge -4.813 4.366 49.461", "Ge -3.784 11.350 50.739", "Ge -6.511 6.014 50.738", "Ti 1.876 7.683 51.925", "Ti -1.133 6.675 53.171", "Ge -5.412 3.094 51.994", "Ge -2.873 8.256 52.000", "Ge -5.812 7.353 53.171", "Ge -4.481 10.014 53.172", "Ti -0.128 3.669 54.413", "Ge -3.476 7.004 54.413", "Ge -4.807 4.343 54.413", "Ti -5.145 8.658 45.739", "Ge -1.781 5.321 45.715", "Ge -0.474 8.031 45.747", "Ti -4.140 5.678 46.951", "Ti -7.155 4.675 48.215", "Ge 0.546 5.006 46.987", "Ge -0.812 2.326 46.987", "Ge 0.191 9.363 48.213", "Ge -2.468 4.010 48.212", "Ti -2.142 9.683 49.463", "Ti -5.145 8.686 50.708", "Ge -1.475 0.959 49.459", "Ge 1.210 6.379 49.458", "Ge -1.776 5.330 50.738", "Ge -0.495 8.020 50.738", "Ti -4.143 5.674 51.929", "Ti -7.153 4.669 53.171", "Ge 0.606 5.098 51.992", "Ge -0.866 2.237 51.996", "Ge 0.208 9.360 53.171", "Ge -2.475 3.995 53.172", "Ti -2.135 9.689 54.413", "Ge -1.470 0.984 54.413", "Ge 1.213 6.350 54.413", "H -0.134 3.675 56.134", "H -2.142 9.676 56.134"], "doped": ["Ge -4.317 3.997 8.021", "Ge -3.966 6.003 9.351", "Ge -1.964 1.989 10.767", "Ge -2.015 3.995 12.184", "Ge 4.004 8.007 13.603", "Ge -0.002 1.987 15.023", "Ge -2.009 10.012 16.445", "Ge -4.317 8.010 8.021", "Ge -3.966 10.017 9.351", "Ge -1.964 6.002 10.767", "Ge -2.015 8.008 12.184", "Ge -0.009 3.994 13.603", "Ge -0.002 6.000 15.024", "Ge -6.022 5.999 16.444", "Ge 3.709 8.010 8.021", "Ge 0.047 1.990 9.350", "Ge -1.964 10.015 10.767", "Ge -6.028 3.995 12.184", "Ge -0.009 8.007 13.603", "Ge -0.002 10.013 15.024", "Ge 2.004 5.999 16.444", "Ge -0.304 3.997 8.020", "Ge 0.047 6.003 9.350", "Ge -5.977 6.002 10.767", "Ge 1.998 3.995 12.183", "Ge -4.022 3.994 13.603", "Ge -4.015 6.000 15.023", "Ge -2.009 1.986 16.444", "Ge -0.304 8.010 8.020", "Ge -3.966 1.990 9.351", "Ge 2.049 6.002 10.767", "Ge 1.998 8.008 12.184", "Ge -4.022 8.007 13.603", "Ge -4.015 10.013 15.024", "Ge -2.009 5.999 16.444", "H -5.823 3.997 7.756", "H -3.665 3.997 6.638", "H -3.666 8.010 6.638", "H -5.823 8.010 7.757", "H 2.203 8.009 7.757", "H -7.678 3.997 6.638", "H 0.348 3.996 6.638", "H -1.811 3.996 7.756", "H -1.810 8.010 7.755", "H 0.349 8.010 6.638", "Ge -6.023 3.993 17.865", "Ge -0.003 8.004 19.287", "Ge -0.004 10.011 20.707", "Ge 2.003 5.997 22.129", "Ge 2.001 8.004 23.548", "Ge -4.016 8.002 24.970", "Ge -4.021 10.009 26.390", "Ge -2.013 5.995 27.813", "Ge -2.026 8.008 29.225", "Ge -0.011 3.990 30.679", "Ge -6.023 8.005 17.865", "Ge -4.017 3.992 19.286", "Ge -4.016 5.998 20.708", "Ge -2.011 1.985 22.128", "Ge -2.012 3.990 23.550", "Ge -4.020 12.016 24.970", "Ge -0.005 1.982 26.392", "Ge -2.015 10.014 27.808", "Ge -6.016 3.991 29.235", "Ge -0.018 8.007 30.629", "Ge 2.004 8.005 17.866", "Ge -4.017 8.004 19.287", "Ge -4.016 10.010 20.708", "Ge -2.010 5.997 22.129", "Ge -2.009 8.003 23.550", "Ge -0.005 3.988 24.970", "Ge -0.005 5.993 26.392", "Ge -6.025 5.996 27.815", "Ge -6.031 7.994 29.248", "Ge -4.007 3.990 30.663", "Ge -2.010 3.992 17.865", "Ge -4.016 12.018 19.287", "Ge -0.004 1.985 20.708", "Ge -2.010 10.010 22.129", "Ge -6.025 3.990 23.550", "Ge -0.003 8.002 24.972", "Ge -0.005 10.010 26.392", "Ge 2.000 5.985 27.814", "Ge 1.996 7.996 29.221", "Ge -4.023 7.990 30.666", "Ge -2.010 8.005 17.865", "Ge -0.003 3.991 19.286", "Ge -0.003 5.997 20.707", "Ge -6.024 5.997 22.129", "Ge -6.023 8.003 23.551", "Ge -4.020 3.990 24.971", "Ge -4.019 5.996 26.392", "Ge -2.012 1.985 27.813", "Ge -2.007 3.991 29.239", "Ge -4.021 12.012 30.634", "Ge -0.030 6.027 32.072", "Ge -6.040 5.982 33.489", "Ge 1.966 4.046 34.804", "Ge -4.035 3.974 36.259", "Ge -4.704 6.112 37.472", "Ge 0.007 9.996 32.064", "Ge 1.980 6.074 33.469", "Ge 2.004 8.005 35.026", "Ge -4.114 8.135 36.224", "Ge -4.000 9.924 37.912", "Ge -4.005 5.985 32.106", "Ge -2.021 1.942 33.520", "Ge -1.959 3.935 34.945", "Ge -7.987 3.933 36.446", "Ge 0.795 1.924 37.722", "Ge -4.030 10.015 32.059", "Ge -1.998 5.992 33.555", "Ge -2.011 8.035 34.951", "Ge 0.066 3.977 36.365", "Ge -0.537 5.930 37.811", "Ge -0.021 1.956 32.078", "Ge -2.009 9.979 33.452", "Ge -6.074 3.933 34.883", "Ge -0.036 8.032 36.458", "Ge -0.101 10.111 38.002", "Ti -0.337 3.616 39.430", "Ti -3.186 2.604 40.784", "Ge -3.373 7.155 39.531", "Ge -5.212 4.240 39.762", "Ge -3.818 11.288 40.868", "Ge -6.368 6.400 40.598", "Ti 1.863 7.693 41.919", "Ti -1.103 6.663 43.194", "Ge -5.520 2.998 42.102", "Ge -2.763 8.382 42.040", "Ge -5.828 7.332 43.222", "Ge -4.486 10.009 43.270", "Ti -0.128 3.663 44.448", "Ge -3.471 6.980 44.467", "Ge -4.782 4.391 44.503", "Ti -2.143 9.712 39.685", "Ti -5.054 8.787 40.771", "Ge 2.476 8.873 39.403", "Ge 1.558 6.264 39.185", "Ge -1.768 5.338 40.919", "Ge -0.410 8.096 40.715", "Ti -4.168 5.669 41.953", "Ti -7.166 4.710 43.249", "Ge 0.621 5.066 41.944", "Ge -0.747 2.269 41.874", "Ge 0.224 9.337 43.264", "Ge -2.486 3.935 43.234", "Ti -2.123 9.692 44.518", "Ge -1.451 0.987 44.494", "Ge 1.207 6.374 44.501", "C -2.271 2.661 38.912", "Ti -2.803 4.648 38.667", "Ti -3.140 2.657 45.733", "Ge -3.790 11.372 45.737", "Ge -6.500 6.024 45.741", "Ti 1.882 7.687 46.957", "Ti -1.133 6.674 48.201", "Ge -5.464 3.014 46.976", "Ge -2.820 8.335 46.979", "Ge -5.812 7.353 48.215", "Ge -4.471 10.028 48.212", "Ti -0.128 3.672 49.460", "Ti -3.137 2.664 50.707", "Ge -3.469 6.983 49.464", "Ge -4.808 4.368 49.461", "Ge -3.779 11.352 50.739", "Ge -6.508 6.017 50.735", "Ti 1.878 7.683 51.925", "Ti -1.133 6.675 53.171", "Ge -5.412 3.093 51.996", "Ge -2.871 8.261 52.001", "Ge -5.812 7.353 53.171", "Ge -4.481 10.014 53.172", "Ti -0.128 3.669 54.413", "Ge -3.476 7.004 54.413", "Ge -4.807 4.343 54.413", "Ti -5.134 8.691 45.713", "Ge -1.780 5.325 45.718", "Ge -0.475 8.019 45.751", "Ti -4.133 5.680 46.959", "Ti -7.145 4.679 48.207", "Ge 0.554 5.012 46.968", "Ge -0.806 2.323 46.975", "Ge 0.202 9.362 48.215", "Ge -2.461 4.003 48.209", "Ti -2.139 9.686 49.459", "Ti -5.142 8.691 50.704", "Ge -1.467 0.961 49.458", "Ge 1.209 6.380 49.455", "Ge -1.771 5.331 50.740", "Ge -0.492 8.023 50.738", "Ti -4.141 5.675 51.928", "Ti -7.153 4.669 53.171", "Ge 0.613 5.106 51.993", "Ge -0.866 2.236 51.996", "Ge 0.208 9.360 53.171", "Ge -2.475 3.995 53.172", "Ti -2.135 9.689 54.413", "Ge -1.470 0.984 54.413", "Ge 1.213 6.350 54.413", "H -0.134 3.675 56.134", "H -2.142 9.676 56.134"]}, "notes_on_the_results": {"warnings": ["In r²SCAN the Fermi level of the clean cell lies at or past a band edge of Ge. Carriers then limit the shift, which depends on the method's gap and the slab's thickness.", "Inside TiGe₂, r²SCAN puts C 1.07 eV lower as an interstitial, so the main value from there isn't counted from its lowest site."]}, "run_times": ["r²SCAN relaxation in our DFT code, 23 runs (202 to 203 atoms): 494 to 1,564 s each on 32 vCPUs (AMD EPYC).", "search of the dopant's sites with the learned potential PET-MAD (202 atoms): 712 s on 16 vCPUs (Intel Xeon).", "r²SCAN single point in our DFT code, 11 runs (2 to 202 atoms): 5 to 314 s each on 16 vCPUs (AMD EPYC).", "r²SCAN single point in our DFT code, 13 runs (202 to 203 atoms): 325 to 1,121 s each on 32 vCPUs (AMD EPYC).", "run in our DFT code that needed a larger machine, 2 runs (202 atoms): 1,085 to 1,406 s each on 32 vCPUs (AMD EPYC).", "r²SCAN single point in our DFT code, 2 runs (202 atoms): 625 to 962 s each on 60 vCPUs (Intel Xeon).", "HSE06 single point in our DFT code, 10 runs (202 atoms): 374 to 773 s each on 60 vCPUs (AMD EPYC, Intel Xeon).", "run in our DFT code that needed a larger machine (202 atoms): 507 s on 60 vCPUs (Intel Xeon).", "r²SCAN band edges of a bulk crystal in our DFT code, 2 runs (2 atoms): 6 to 7 s each on 16 vCPUs (AMD EPYC).", "HSE06 band edges of a bulk crystal in our DFT code (2 atoms): 9 s on 16 vCPUs (AMD EPYC)."]}